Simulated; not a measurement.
{"material": "amorphous SiO₂/largely crystalline HfO₂ with an oxide layer of 50% Li and 50% P", "family": "dipole layers between amorphous silica and largely crystalline hafnia", "design": {"dopant": "Li", "codopant": "P", "share": 50}, "added_cations_1e14_per_cm2": {"Li": 3.63, "P": 3.63}, "method": "Learned potentials made this structure. NEP89 quenched the two films, and PET-MAD relaxed them, and then, with every mass set to 25 u, melted the middle of the stack at 5000 K, held it at 3200 K for 4.5 ps, cooled it to 1400 K in 9 ps and then to 100 K, and relaxed it. r²SCAN at 500 eV (PAW, Γ point, dipole correction) then relaxed it for up to 12 steps, towards 0.12 eV/Å. Atoms tagged 0 stayed where the potentials put them, and those tagged 2 moved as one body. The undoped stacks' and crystalline oxides' values were calculated beforehand in the DFT code, with the same PAW files. A threshold shift is the vacuum step of a blank, which is the same stack with a layer of HfO₂, less this stack's. In trials with P alone, no chain of bonds joined the silica to the hafnia in 3 of 16 cells. The shift of such a cell is that of two separate faces with the oxide between them, and not of a bonded gate stack.", "check_against_measurements": "This method missed its check: for six elements, differences between mean shifts were 0.32 V off, where 0.25 was allowed and predicting no change gives 0.44. That supports a large change's direction, and not its size. The other quantities are unchecked. No measured shift was compared for Li. No measured shift was compared for P.", "limits": "There is no silicon channel, gate metal or fixed charge, and the layer was put at the interface by hand. The potentials have no explicit long-range electrostatics. PET-MAD's energies favour large dipoles more than r²SCAN's do, so it probably exaggerates differences between layers. The slab's free faces can set its gap. The melt's height is fixed by an assumed volume for each oxide, which the added thickness mostly repeats.", "note": "This is one small glass. Its step scatters from glass to glass by 0.6 to 1.2 V, depending on the layer, so only the mean of many is a prediction. A state's shares are as the DFT code divides it among the atoms, and another division would give other shares.", "zero_of_the_shifts": "The blank only adds HfO₂ to HfO₂, which should shift nothing, yet its vacuum step lies 0.26 ± 0.05 V from that of the stack with no layer, for an unknown cause. So the zero of these shifts is unsure by about that much, and those from the blank were mostly more negative than the measured ones.", "threshold_shift_of_all_cells_V": {"mean": -0.717, "standard_error": 0.1, "cells": 127, "mean_from_the_stack_with_no_layer": -0.445}, "r2SCAN": {"vacuum_step_hafnia_less_silica_eV": -1.291, "slab_gap_eV": 3.284, "highest_filled_state_shares": {"O": 0.94, "Si": 0.0, "Hf": 0.0, "Li": 0.03, "P": 0.02}, "lowest_empty_state_shares": {"O": 0.35, "Si": 0.0, "Hf": 0.65, "Li": 0.0, "P": 0.0}, "threshold_shift_V": -0.399, "largest_force_left_eV_per_angstrom": 0.117, "dopants": {"Li": {"effective_coordination_number": 2.86, "oxygen_bond_angstrom": 1.892, "share_of_its_oxygens_on_Si": 0.25, "share_of_its_oxygens_on_Hf": 0.5}, "P": {"effective_coordination_number": 3.92, "oxygen_bond_angstrom": 1.536, "share_of_its_oxygens_on_Si": 0.19, "share_of_its_oxygens_on_Hf": 0.62}}, "Si_O_Si_bridges": 45, "oxygens_on_one_Si": 6, "O_O_bonds": 0}, "structure_from_the_learned_potentials": {"cell_angstrom": [10.5, 10.5, 29.0], "elements": "O O O O O O O O O Si O O Si Si O Si Si Si O O O O O O O Si O O O O O Si O O O O O O O O O O Si Si Si O Si O O O Si O O O Si Si O O Si Si Si O Si O Si Si O O Si O Si Si O Hf O O O O O O O Hf Hf O O O Hf Hf O Hf O O O Hf Hf O Hf O O O Hf O O O O O O Hf O O O O Hf O O Hf O Hf Hf O O O O Hf O Hf O O O O O Hf O Hf Hf O Hf Hf O Hf O Hf O O O Li P P O O O O O Li P O O O O Li O P Li O", "tags": "10010001001010111010110111011000110111100011001000000010111011111011000022212112122111212112221111111212121121222111112212211211122222122122212211111111111111111111", "positions_angstrom": [[4.399, 3.019, 8.718], [7.977, 2.748, 6.944], [0.426, 9.484, 7.526], [2.416, 0.057, 11.757], [2.584, 2.646, 5.816], [4.185, 0.449, 6.277], [9.515, 9.741, 5.339], [1.642, 5.78, 9.976], [2.039, 4.202, 7.843], [7.746, 1.691, 8.139], [0.213, 1.121, 10.925], [6.371, 1.012, 7.682], [3.271, 1.879, 9.096], [0.568, 9.525, 5.9], [6.365, 4.14, 13.319], [5.094, 4.391, 9.313], [1.492, 6.28, 11.509], [9.56, 9.828, 8.314], [6.419, 10.264, 10.325], [1.297, 8.131, 5.402], [8.553, 5.955, 10.26], [4.121, 0.651, 9.636], [8.597, 4.931, 5.702], [10.052, 9.533, 12.539], [7.454, 2.138, 9.672], [2.449, 3.762, 13.255], [0.085, 3.268, 6.314], [8.831, 4.57, 12.61], [3.414, 9.002, 13.509], [8.351, 9.051, 7.558], [9.152, 0.88, 8.144], [5.559, 10.349, 6.935], [4.016, 3.251, 13.125], [2.106, 7.762, 11.685], [2.138, 6.81, 7.578], [2.411, 2.386, 10.363], [9.6, 9.498, 9.888], [5.98, 1.983, 11.838], [10.45, 6.459, 11.979], [9.245, 4.48, 8.286], [2.243, 1.184, 7.969], [7.773, 6.522, 7.653], [8.906, 6.001, 11.827], [3.034, 9.068, 11.905], [9.147, 3.828, 6.778], [1.614, 5.299, 5.52], [5.385, 3.436, 12.245], [8.038, 7.598, 5.317], [1.598, 0.23, 5.567], [6.657, 4.666, 8.913], [1.607, 3.85, 6.324], [4.051, 5.562, 8.836], [10.165, 6.702, 6.682], [6.602, 9.758, 5.796], [7.018, 1.15, 10.9], [1.216, 6.734, 6.243], [1.59, 2.484, 12.77], [8.035, 4.898, 15.225], [4.996, 9.823, 9.717], [2.69, 1.112, 6.399], [7.904, 4.068, 13.834], [2.196, 5.142, 12.451], [9.715, 10.378, 11.277], [4.234, 8.881, 10.812], [1.658, 1.474, 11.491], [8.066, 5.465, 8.834], [5.077, 4.326, 10.946], [8.335, 0.706, 11.692], [8.619, 6.443, 6.281], [5.19, 9.317, 8.167], [2.451, 5.576, 8.591], [8.099, 9.102, 5.947], [5.58, 3.944, 21.866], [4.11, 7.444, 23.253], [2.814, 2.197, 23.628], [7.205, 7.169, 17.591], [5.256, 9.194, 23.679], [2.471, 4.14, 17.502], [3.639, 9.105, 15.964], [8.109, 3.945, 21.676], [6.645, 4.367, 17.295], [6.696, 5.694, 22.157], [1.446, 2.197, 22.153], [1.421, 0.538, 17.609], [6.726, 5.874, 20.082], [0.428, 1.46, 15.348], [1.447, 9.196, 22.151], [10.272, 10.41, 16.408], [0.008, 2.194, 23.68], [2.227, 0.472, 19.456], [8.316, 2.519, 14.187], [2.815, 9.198, 23.626], [2.813, 5.7, 23.627], [4.11, 0.444, 23.256], [6.556, 4.04, 19.216], [6.921, 2.164, 19.917], [1.708, 2.342, 16.438], [2.311, 7.22, 14.887], [3.745, 1.43, 18.733], [6.254, 1.428, 15.106], [2.566, 5.647, 16.173], [2.86, 7.446, 21.669], [1.354, 9.106, 20.044], [5.255, 5.693, 23.679], [6.183, 0.142, 17.698], [8.064, 5.697, 23.632], [9.182, 0.127, 18.123], [4.302, 0.133, 17.229], [0.33, 3.946, 21.867], [4.416, 5.962, 16.397], [0.331, 7.446, 21.866], [0.008, 9.196, 23.679], [9.361, 7.445, 23.259], [9.905, 7.106, 18.882], [1.542, 2.291, 20.048], [9.01, 4.091, 17.055], [3.529, 1.51, 16.011], [2.563, 7.696, 19.531], [4.109, 3.943, 23.257], [8.11, 0.445, 21.674], [1.945, 5.706, 19.998], [8.066, 2.197, 23.634], [8.111, 7.444, 21.674], [7.91, 7.315, 19.412], [4.607, 4.293, 19.339], [6.697, 2.196, 22.159], [3.576, 9.242, 18.772], [7.131, 9.088, 19.94], [10.354, 5.822, 16.707], [2.86, 0.446, 21.67], [5.582, 0.446, 21.867], [9.362, 0.444, 23.257], [0.331, 0.445, 21.863], [1.445, 5.697, 22.153], [2.761, 3.921, 19.478], [5.256, 2.194, 23.683], [6.698, 9.195, 22.156], [7.52, 0.378, 19.065], [5.584, 7.444, 21.865], [9.36, 3.945, 23.26], [8.065, 9.198, 23.631], [6.392, 6.053, 16.2], [2.857, 3.946, 21.672], [0.007, 5.696, 23.681], [0.115, 3.132, 17.422], [10.406, 8.315, 13.789], [7.447, 7.857, 13.713], [0.092, 7.104, 17.505], [8.635, 4.484, 18.919], [8.729, 7.891, 14.511], [1.324, 9.478, 14.945], [8.514, 0.275, 15.284], [6.895, 9.159, 13.254], [9.554, 3.778, 20.3], [7.713, 1.588, 15.349], [10.273, 8.369, 16.775], [8.092, 2.278, 16.667], [7.765, 6.971, 12.404], [6.36, 7.02, 14.461], [8.434, 10.152, 13.445], [2.191, 4.04, 14.864], [2.644, 8.741, 14.865], [4.625, 1.984, 14.642], [1.69, 7.066, 17.713]]}, "structure_after_r2SCAN": {"cell_angstrom": [10.5, 10.5, 29.0], "elements": "O O O O O O O O O Si O O Si Si O Si Si Si O O O O O O O Si O O O O O Si O O O O O O O O O O Si Si Si O Si O O O Si O O O Si Si O O Si Si Si O Si O Si Si O O Si O Si Si O Hf O O O O O O O Hf Hf O O O Hf Hf O Hf O O O Hf Hf O Hf O O O Hf O O O O O O Hf O O O O Hf O O Hf O Hf Hf O O O O Hf O Hf O O O O O Hf O Hf Hf O Hf Hf O Hf O Hf O O O Li P P O O O O O Li P O O O O Li O P Li O", "tags": "10010001001010111010110111011000110111100011001000000010111011111011000022212112122111212112221111111212121121222111112212211211122222122122212211111111111111111111", "positions_angstrom": [[4.409, 3.022, 8.687], [7.977, 2.748, 6.944], [0.426, 9.484, 7.526], [2.465, 0.041, 11.74], [2.584, 2.646, 5.816], [4.185, 0.449, 6.277], [9.515, 9.741, 5.339], [1.644, 5.769, 9.974], [2.039, 4.202, 7.843], [7.746, 1.691, 8.139], [0.27, 1.105, 10.861], [6.371, 1.012, 7.682], [3.292, 1.878, 9.079], [0.568, 9.525, 5.9], [6.424, 4.121, 13.306], [5.096, 4.388, 9.3], [1.544, 6.25, 11.512], [9.56, 9.828, 8.314], [6.447, 10.259, 10.321], [1.297, 8.131, 5.402], [8.581, 5.965, 10.248], [4.158, 0.664, 9.625], [8.597, 4.931, 5.702], [10.156, 9.545, 12.512], [7.461, 2.142, 9.673], [2.516, 3.719, 13.223], [0.085, 3.268, 6.314], [8.879, 4.481, 12.52], [3.564, 8.974, 13.439], [8.351, 9.051, 7.558], [9.152, 0.88, 8.144], [5.559, 10.349, 6.935], [4.073, 3.19, 13.087], [2.144, 7.739, 11.695], [2.138, 6.81, 7.578], [2.453, 2.388, 10.356], [9.618, 9.476, 9.879], [6.038, 1.954, 11.859], [10.504, 6.412, 11.994], [9.245, 4.48, 8.286], [2.243, 1.184, 7.969], [7.773, 6.522, 7.653], [8.962, 5.949, 11.806], [3.082, 9.048, 11.87], [9.147, 3.828, 6.778], [1.614, 5.299, 5.52], [5.443, 3.418, 12.227], [8.038, 7.598, 5.317], [1.598, 0.23, 5.567], [6.657, 4.666, 8.913], [1.607, 3.85, 6.324], [4.051, 5.562, 8.836], [10.165, 6.702, 6.682], [6.602, 9.758, 5.796], [7.068, 1.133, 10.898], [1.216, 6.734, 6.243], [1.627, 2.459, 12.748], [8.199, 4.85, 15.144], [5.023, 9.831, 9.707], [2.69, 1.112, 6.399], [7.98, 4.004, 13.779], [2.276, 5.106, 12.422], [9.775, 10.371, 11.251], [4.259, 8.858, 10.762], [1.699, 1.456, 11.465], [8.066, 5.465, 8.834], [5.105, 4.296, 10.932], [8.396, 0.69, 11.668], [8.619, 6.443, 6.281], [5.19, 9.317, 8.167], [2.451, 5.576, 8.591], [8.099, 9.102, 5.947], [5.875, 3.843, 21.774], [4.406, 7.343, 23.162], [3.11, 2.096, 23.536], [7.41, 7.083, 17.526], [5.552, 9.093, 23.587], [2.691, 4.037, 17.428], [3.84, 9.046, 15.881], [8.405, 3.844, 21.584], [6.836, 4.28, 17.219], [6.992, 5.593, 22.065], [1.741, 2.096, 22.062], [1.604, 0.46, 17.536], [6.961, 5.777, 20.003], [0.602, 1.407, 15.292], [1.742, 9.095, 22.059], [10.461, 10.338, 16.32], [0.303, 2.093, 23.588], [2.487, 0.372, 19.338], [8.34, 2.44, 14.123], [3.111, 9.098, 23.534], [3.109, 5.599, 23.535], [4.405, 0.343, 23.164], [6.797, 3.944, 19.131], [7.193, 2.081, 19.849], [1.919, 2.253, 16.378], [2.526, 7.148, 14.816], [3.972, 1.358, 18.574], [6.375, 1.298, 15.196], [2.708, 5.577, 16.133], [3.155, 7.345, 21.577], [1.671, 8.99, 19.95], [5.55, 5.592, 23.587], [6.444, 0.055, 17.687], [8.36, 5.596, 23.541], [9.421, 0.042, 18.071], [4.595, 0.084, 17.096], [0.625, 3.845, 21.775], [4.558, 5.915, 16.405], [0.626, 7.345, 21.774], [0.304, 9.095, 23.587], [9.656, 7.344, 23.167], [10.144, 7.015, 18.811], [1.82, 2.184, 19.962], [9.249, 4.047, 16.965], [3.705, 1.412, 15.88], [2.908, 7.612, 19.437], [4.404, 3.842, 23.165], [8.406, 0.344, 21.582], [2.23, 5.624, 19.904], [8.362, 2.096, 23.542], [8.407, 7.343, 21.583], [8.151, 7.201, 19.327], [4.856, 4.214, 19.26], [6.993, 2.095, 22.067], [3.864, 9.173, 18.64], [7.392, 8.973, 19.872], [10.636, 5.758, 16.626], [3.155, 0.345, 21.578], [5.877, 0.345, 21.775], [9.658, 0.343, 23.166], [0.627, 0.344, 21.771], [1.741, 5.596, 22.061], [3.018, 3.827, 19.391], [5.552, 2.094, 23.592], [6.993, 9.094, 22.064], [7.784, 0.282, 19.04], [5.879, 7.344, 21.774], [9.655, 3.844, 23.168], [8.361, 9.097, 23.54], [6.534, 5.975, 16.177], [3.153, 3.845, 21.58], [0.303, 5.595, 23.589], [0.32, 3.077, 17.365], [10.538, 8.253, 13.691], [7.566, 7.844, 13.714], [0.336, 7.041, 17.444], [8.86, 4.448, 18.821], [8.868, 7.903, 14.478], [1.501, 9.394, 14.89], [8.675, 0.224, 15.244], [7.008, 9.135, 13.233], [9.834, 3.712, 20.178], [7.848, 1.516, 15.341], [10.485, 8.294, 16.718], [8.295, 2.237, 16.615], [7.848, 6.908, 12.438], [6.49, 7.031, 14.495], [8.558, 10.117, 13.429], [2.284, 3.994, 14.823], [2.83, 8.67, 14.803], [4.777, 1.74, 14.447], [1.926, 7.027, 17.658]]}, "run_times": ["melt and quench of 2 cells with the learned potential PET-MAD, 64 runs (164 atoms): 2,331 to 5,961 s each on 4 vCPUs (AMD EPYC, Intel Xeon).", "r²SCAN relaxation, 128 runs (164 atoms): 110 to 1,378 s each on 16 vCPUs (AMD EPYC, Intel Xeon).", "HSE06 single point, 4 runs (164 atoms): 411 to 694 s each on 16 vCPUs (AMD EPYC, Intel Xeon)."]}